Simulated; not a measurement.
{"material": "amorphous Si₄O₅N₂", "defect": "H in place of O", "method": "These results are calculated by density functional theory, in the hybrid HSE06 unless a key names another functional. The film is modelled by 6 periodic cells, with no surface, which were chosen from 32 for a low energy, a wide gap and few dangling bonds. First learned NEP potentials quenched them from the melt at about 4 K/ps and a chosen density, with springs against gas molecules, and the learned PET-MAD-S 1.6 annealed those. r²SCAN then aged each by keeping whichever of over 100 local disturbances lowered it, and r²SCAN+rVV10 relaxed it to zero stress. Plain r²SCAN then relaxed its atoms once more. Each site is a random O atom of a cell. The film only relaxes about the defect, and isn't melted or annealed with it, so an impurity that was there during growth may be bonded otherwise. Our plane-wave PAW DFT code relaxed each charge at fixed volume and spin, first in r²SCAN (500 eV) from distorted starts and from the neighbouring charges' structures, and then in HSE06 (450 eV) from the best of those, at the k-point (¼, ¼, ¼), with Γ too for the band edges. Spin–orbit coupling and zero-point motion are left out. Charged cells have Kumagai and Oba's correction, and vertical levels that of Gake et al., both in our own code, with the film's dielectric constants from perturbation theory in r²SCAN, at Γ in one to three of its cells.", "known_error": "In our tests, mostly on vacancies, H and main-group guests in oxides and nitrides, a site's thermodynamic level in HSE06 moved by 0.05 eV in VASP at the same structures (root mean square), by 0.2 in a cell four times as large, and by 0.2 with 60% more starts, which moved a mean of six sites by 0.1. Most hardly moved, and a few by 1 eV or more. Those starts moved HSE06's vertical levels by 0.4 eV, and formation energies in both HSE06 and r²SCAN by 0.2, apart from two sites in Si₃N₄. Where we compared them, HSE06's gaps of such cells lay from about 1.5 eV under measured ones (SiO₂ and AlN) to about 1 over (Nb₂O₅), so whether a level near an edge is in a real film's gap isn't settled.", "check_against_measurements": "We found no measured level of an identified defect in an amorphous nitride. In HSE06, eleven vertical levels in amorphous oxides were 0.9 eV from measured absorption, photoemission and detrapping energies (root mean square), which misses our bar of 0.6, though an absorption also has the attraction that these leave out. The error in a change was 1.2 eV, against 2.1 for predicting none. HSE06's thermodynamic levels in two silicate glasses failed against redox potentials in melts: under 80% of pairs were in order, and changes were worse than predicting none. A melt compensates each charge and these cells don't, and the errors follow the defect's charge, by about 1 eV for each unit.", "warnings": ["Some of these results are doubtful; see the notes after them."], "definitions": "A level is the Fermi level at which two relaxed charges are equal in energy, whatever barrier lies between them. A vertical level keeps the atoms of its first charge, and has no attraction between electron and hole. Each method's edges are its own highest filled and lowest empty levels of the same cell with nothing added. They can be tail states, and they and the film's own traps can lie on the miscoordinated atoms that a fast quench leaves. U is the level at which a charge gains an electron less that at which it loses one. It is given only at sites where every carrier is on or beside the defect, so its mean needn't be the difference of the mean levels. A carrier counts as spread if under about half of it lies in a sphere of 15 atoms' volume. So small a cell can't hold a shallow, hydrogen-like state. A state with no unpaired electron is spin-restricted. Each method has its own state of each charge, which is the lowest that it found, except that one with a spread carrier has to be 0.7 eV lower to count, and one with a carrier trapped elsewhere 0.5 eV. Charges that weren't tried can be lower, as the film itself can trap further carriers. A bond is any contact within 0.45 Å of the covalent radii's sum that no third atom bridges at over 80°. Formation energies have the Fermi level at the method's own valence edge, and exchange atoms with H₂ molecules and O₂ molecules. They leave out what the glass itself gained, where undoing the defect shows a gain. An atom's spin or share is that in its Voronoi cell.", "charges_tried": ["+1", "0", "−1"], "site": "2 of 6", "place_angstrom": [8.95, 2.41, 1.3], "bonds_of_the_O_that_was_there_in_r2scan": "Si at 1.63, Si at 1.65 Å", "the_host_cells_atoms_by_number_of_bonds_in_r2scan": {"N": {"3": 20}, "O": {"2": 50}, "Si": {"4": 40}}, "structure_before_relaxing_made_from_the_r2scan_host": {"lattice_angstrom": [[11.634, -0.256, 0.171], [-0.246, 10.845, -0.217], [0.17, -0.221, 11.274]], "positions_angstrom": {"N1": [8.32, 10.47, 7.7], "N2": [6.98, 2.44, 10.48], "N3": [9.08, 9.71, 2.35], "N4": [3.96, 1.21, 9.97], "N5": [8.33, 8.08, 0.65], "N6": [2.62, 1.89, 1.25], "N7": [1.81, 10.09, 5.14], "N8": [1.41, 1.36, 3.61], "N9": [5.89, -0.08, 9.21], "N10": [10.74, 10.32, 4.77], "N11": [5.42, 3.19, 5.36], "N12": [10.48, 3.26, 8.0], "N13": [1.07, 9.55, 2.85], "N14": [8.21, -0.28, 4.99], "N15": [11.22, 9.08, 0.45], "N16": [10.86, 7.43, 2.22], "N17": [5.6, 4.95, 9.58], "N18": [10.18, 1.37, 3.58], "N19": [5.34, 3.08, 8.09], "N20": [-0.11, 7.8, 4.72], "O21": [5.24, 10.31, 4.9], "O22": [11.15, 0.43, 7.83], "O23": [4.52, 2.61, 2.85], "O24": [7.87, 3.74, 8.15], "O25": [1.38, 0.36, 10.49], "O26": [5.9, 7.86, 4.61], "O27": [11.75, 2.07, 5.91], "O28": [9.12, 4.36, 5.88], "O29": [1.71, 5.86, 5.17], "O30": [5.25, 1.02, 0.85], "O31": [6.88, 5.55, 5.53], "O32": [10.81, 0.75, 0.96], "O33": [11.31, 6.09, 7.1], "O34": [4.63, 5.37, 6.89], "O35": [10.32, 8.5, 7.99], "O36": [0.43, 4.8, 9.52], "O37": [9.09, 1.88, 6.39], "O38": [10.16, 10.27, 9.82], "O39": [7.41, 8.49, 9.22], "O40": [11.44, 5.17, 3.67], "O41": [3.54, 6.33, 0.11], "O42": [1.93, 2.99, 10.53], "O43": [6.6, 1.35, 3.65], "O44": [4.68, 5.6, 4.21], "O45": [3.8, 8.44, 5.98], "O46": [1.3, 2.67, 8.06], "O47": [5.39, 4.92, 1.01], "O48": [9.62, 3.59, 10.44], "O49": [6.78, 3.88, 3.09], "O50": [9.83, 5.87, 9.06], "O51": [6.67, 6.44, 2.63], "O52": [2.02, 3.88, 3.31], "O53": [6.73, 1.18, 6.71], "O54": [2.93, 9.96, 7.92], "O55": [6.09, 7.11, 11.06], "O56": [4.26, 7.54, 2.4], "O57": [2.06, 6.27, 2.49], "O58": [3.76, 0.11, 2.95], "O59": [8.78, 6.82, 6.79], "O60": [7.9, 4.72, 0.89], "O61": [6.95, 9.66, 11.48], "O62": [6.14, 9.01, 7.02], "O63": [4.24, 1.04, 7.07], "O64": [9.13, 6.36, 4.19], "O65": [6.45, 9.67, 2.68], "O66": [0.09, 3.08, 1.82], "O67": [2.95, 4.62, 8.71], "O68": [2.01, 8.18, 0.84], "O69": [1.51, 8.06, 6.86], "Si70": [2.51, 9.27, 6.49], "Si71": [5.29, 8.89, 5.67], "Si72": [1.54, 2.6, 2.43], "Si73": [11.56, 1.11, 4.63], "Si74": [6.72, -0.16, 4.16], "Si75": [0.34, 9.4, 4.43], "Si76": [10.49, 4.37, 9.31], "Si77": [3.0, 7.06, 1.46], "Si78": [7.26, 8.17, 10.78], "Si79": [9.61, -0.23, 3.99], "Si80": [10.37, 1.9, 1.97], "Si81": [0.77, 6.97, 5.93], "Si82": [4.51, 4.57, 8.3], "Si83": [0.61, 8.67, 1.5], "Si84": [8.27, 3.31, 0.14], "Si85": [5.83, 2.75, 3.75], "Si86": [5.39, 4.93, 5.53], "Si87": [6.72, 4.99, 1.93], "Si88": [8.46, 5.8, 5.57], "Si89": [2.5, 1.51, 10.84], "Si90": [2.34, -0.09, 3.72], "Si91": [1.65, 3.8, 9.18], "Si92": [5.25, 5.72, 11.05], "Si93": [8.2, 0.55, 6.51], "Si94": [1.43, 5.33, 3.64], "Si95": [11.58, -0.48, 11.16], "Si96": [4.25, 0.28, 8.54], "Si97": [6.59, 3.53, 9.15], "Si98": [11.54, 2.0, 7.51], "Si99": [5.68, 1.1, 10.53], "Si100": [7.59, 9.44, 1.58], "Si101": [9.94, 10.1, 8.23], "Si102": [10.06, 6.89, 7.78], "Si103": [6.86, 9.72, 8.29], "Si104": [9.06, 3.33, 7.1], "Si105": [5.33, 6.9, 3.45], "Si106": [5.42, 2.12, 6.72], "Si107": [4.08, 1.36, 1.93], "Si108": [10.67, 6.61, 3.7], "Si109": [9.84, 8.48, 1.32], "H110": [8.95, 2.41, 1.3]}}, "gap_in_hse06_ev": 5.33, "gap_in_r2scan_ev": 4.35, "levels": [{"charges": "+1/0", "above_valence_edge_in_hse06_ev": 2.36, "below_conduction_edge_in_hse06_ev": 2.96, "above_valence_edge_in_r2scan_ev": 1.63}, {"charges": "0/−1", "above_valence_edge_in_hse06_ev": 2.99, "below_conduction_edge_in_hse06_ev": 2.34, "above_valence_edge_in_r2scan_ev": 2.29}], "vertical_levels": [{"from_charge": "0", "to_charge": "+1", "above_valence_edge_in_hse06_ev": 0.66, "below_conduction_edge_in_hse06_ev": 4.67}, {"from_charge": "0", "to_charge": "−1", "above_valence_edge_in_hse06_ev": 4.95, "below_conduction_edge_in_hse06_ev": 0.37}, {"from_charge": "−1", "to_charge": "0", "above_valence_edge_in_hse06_ev": 0.71, "below_conduction_edge_in_hse06_ev": 4.62}], "u_by_charge_in_hse06_ev": {"0": 0.62}, "states_in_hse06": [{"charge": "+1", "unpaired_electrons": 0, "lowest_of_the_charges_tried_at_fermi_levels": "below 2.36 eV", "formation_energy_in_hse06_ev": 2.15, "formation_energy_in_r2scan_ev": 3.08, "correction_included_in_hse06_ev": 0.24, "bonds_of_the_added_H": "N at 1.01 Å", "shortest_new_or_shortened_unbridged_contacts_between_the_films_cations": ["Si80–Si84 at 2.38 Å"], "unpaired_electrons_tried_in_either_method": [0], "starts": {"HSE06": 1, "r²SCAN": 11}, "largest_force_ev_per_angstrom": 0.018, "relaxed_positions_of_atoms_that_moved_over_0.15_angstrom": {"N2": [6.41, 2.29, 10.39], "N4": [3.73, 1.07, 9.89], "N9": [5.71, -0.19, 9.11], "N12": [10.46, 3.28, 8.21], "N15": [11.18, 9.23, 0.54], "N19": [5.26, 3.16, 7.94], "O23": [4.61, 2.55, 2.64], "O24": [7.86, 3.61, 8.39], "O25": [1.1, 0.61, 10.58], "O28": [9.08, 4.38, 6.1], "O30": [5.1, 0.73, 0.74], "O32": [10.36, 0.93, 0.9], "O36": [0.6, 4.99, 9.42], "O37": [9.1, 1.91, 6.55], "O38": [10.0, 10.23, 9.87], "O41": [3.77, 6.14, 0.35], "O42": [2.05, 3.12, 10.54], "O47": [6.12, 4.94, 0.69], "O48": [10.09, 3.98, 10.81], "O54": [2.78, 9.93, 7.85], "O60": [8.58, 5.0, 1.6], "O66": [0.32, 2.98, 1.78], "O67": [2.97, 4.71, 8.58], "Si72": [1.71, 2.54, 2.5], "Si76": [10.66, 4.54, 9.35], "Si80": [10.52, 2.0, 2.07], "Si82": [4.52, 4.67, 8.18], "Si84": [9.54, 3.9, 1.02], "Si87": [7.01, 5.1, 2.02], "Si92": [5.43, 5.73, 11.0], "Si95": [11.36, -0.35, 11.23], "Si96": [4.09, 0.23, 8.43], "Si97": [6.42, 3.46, 9.14], "Si99": [5.39, 0.9, 10.43], "Si104": [9.03, 3.33, 7.31], "H110": [6.33, 2.93, 0.03]}}, {"charge": "0", "unpaired_electrons": 1, "carriers": "on or beside the defect", "lowest_of_the_charges_tried_at_fermi_levels": "above 2.36 eV and below 2.99 eV", "formation_energy_in_hse06_ev": 4.51, "formation_energy_in_r2scan_ev": 4.71, "bonds_of_the_added_H": "N at 1.02 Å", "shortest_new_or_shortened_unbridged_contacts_between_the_films_cations": ["Si80–Si84 at 2.36 Å"], "atoms_with_most_spin": [{"atom": "Si84", "spin": 0.49, "from_the_added_atom_angstrom": 2.6, "bonds": "O at 1.62, O at 1.65, Si at 2.36 Å"}, {"atom": "H110", "spin": 0.16}, {"atom": "Si80", "spin": 0.11, "from_the_added_atom_angstrom": 4.2, "bonds": "O at 1.62, O at 1.62, N at 1.72, Si at 2.36 Å"}], "unpaired_electrons_tried_in_either_method": [1], "starts": {"HSE06": 1, "r²SCAN": 17}, "largest_force_ev_per_angstrom": 0.028, "relaxed_positions_of_atoms_that_moved_over_0.15_angstrom": {"N2": [6.46, 2.23, 10.32], "N4": [3.75, 1.07, 9.88], "N9": [5.69, -0.25, 9.12], "N12": [10.46, 3.26, 8.21], "N19": [5.25, 3.13, 7.96], "O23": [4.6, 2.54, 2.65], "O24": [7.85, 3.64, 8.37], "O25": [1.14, 0.55, 10.56], "O28": [9.09, 4.37, 6.09], "O30": [5.1, 0.72, 0.73], "O32": [10.45, 0.9, 0.93], "O36": [0.58, 4.97, 9.41], "O37": [9.09, 1.9, 6.54], "O38": [10.02, 10.23, 9.88], "O41": [3.76, 6.12, 0.34], "O42": [2.04, 3.1, 10.53], "O47": [6.13, 4.95, 0.7], "O48": [10.06, 3.94, 10.82], "O54": [2.75, 9.94, 7.85], "O60": [8.61, 4.99, 1.64], "O66": [0.31, 3.0, 1.8], "O68": [1.99, 8.04, 0.79], "Si72": [1.69, 2.54, 2.49], "Si76": [10.63, 4.5, 9.41], "Si80": [10.47, 2.08, 2.04], "Si84": [9.12, 3.63, 0.86], "Si87": [7.05, 5.09, 2.02], "Si92": [5.44, 5.72, 11.01], "Si95": [11.38, -0.37, 11.24], "Si96": [4.09, 0.21, 8.44], "Si97": [6.42, 3.45, 9.14], "Si99": [5.4, 0.88, 10.43], "Si104": [9.04, 3.33, 7.31], "H110": [6.94, 2.56, -0.18]}}, {"charge": "−1", "unpaired_electrons": 0, "carriers": "on or beside the defect", "lowest_of_the_charges_tried_at_fermi_levels": "above 2.99 eV", "formation_energy_in_hse06_ev": 7.5, "formation_energy_in_r2scan_ev": 6.99, "correction_included_in_hse06_ev": 0.4, "bonds_of_the_added_H": "Si at 1.47 Å", "shortest_new_or_shortened_unbridged_contacts_between_the_films_cations": ["Si80–Si84 at 2.34 Å"], "unpaired_electrons_tried_in_either_method": [0, 2], "starts": {"HSE06": 1, "r²SCAN": 27}, "largest_force_ev_per_angstrom": 0.031, "relaxed_positions_of_atoms_that_moved_over_0.15_angstrom": {"N2": [6.46, 2.22, 10.3], "N4": [3.74, 1.07, 9.87], "N9": [5.67, -0.28, 9.11], "N11": [5.31, 3.16, 5.23], "N12": [10.44, 3.27, 8.21], "N19": [5.25, 3.17, 7.9], "O23": [4.6, 2.52, 2.62], "O24": [7.81, 3.67, 8.34], "O25": [1.13, 0.57, 10.54], "O28": [9.11, 4.36, 6.08], "O30": [5.05, 0.66, 0.69], "O32": [10.46, 0.91, 0.94], "O34": [4.65, 5.47, 6.76], "O36": [0.59, 4.98, 9.38], "O37": [9.09, 1.91, 6.55], "O38": [10.01, 10.24, 9.88], "O41": [3.74, 6.14, 0.31], "O42": [2.03, 3.11, 10.52], "O47": [6.08, 4.97, 0.73], "O48": [10.1, 3.95, 10.83], "O54": [2.73, 9.95, 7.85], "O60": [8.6, 4.98, 1.63], "O66": [0.32, 3.02, 1.82], "O67": [2.96, 4.7, 8.55], "Si72": [1.7, 2.54, 2.49], "Si76": [10.63, 4.5, 9.42], "Si80": [10.47, 2.12, 2.04], "Si82": [4.52, 4.66, 8.17], "Si84": [9.12, 3.62, 0.86], "Si87": [7.04, 5.09, 2.0], "Si92": [5.42, 5.71, 10.99], "Si95": [11.38, -0.35, 11.24], "Si96": [4.09, 0.21, 8.45], "Si97": [6.39, 3.38, 9.17], "Si99": [5.44, 0.95, 10.41], "Si104": [9.01, 3.33, 7.32], "Si107": [4.09, 1.21, 1.83], "H110": [7.93, 2.87, 0.42]}}], "notes_on_the_results": {"warnings": ["HSE06 often shares a hole between two O in silica, as at five of our six sites of Al there, where spin resonance finds it on one."]}}